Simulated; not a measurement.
{"formula": "Pt5AlSi", "space_group": "P4/mmm", "property": "Bader charges", "method": {"name": "r²SCAN, with Bader's analysis of the density", "program": "our DFT code", "known_error": "In our tests on over 100 crystals, our DFT code's and VASP's mean charges of an element differed by 0.01 e in the median, and by about 0.3 e at most, in perchlorates, where our DFT code's match a calculation with all the electrons."}, "notes": ["A Bader charge is not an oxidation state: in a salt it's usually smaller, and in an alloy it also counts how the atoms share the space.", "Our own script averages the atoms' charges, and gives any maximum of the density on a bond between two like atoms of a non-metal or metalloid to those atoms.", "Electrons between the atoms, as in an electride, count as an atom's unless the density has a maximum there.", "The values leave out spin–orbit coupling."], "structure": {"cell": {"a": 3.905, "c": 6.915}, "sites": [["Pt", "1a", 0, 0, 0], ["Pt", "4i", 0, 0.5, 0.2862], ["Al", "1c", 0.5, 0.5, 0], ["Si", "1b", 0, 0, 0.5]], "relaxed_in": "r²SCAN", "starting_structure": "a calculated one from the Alexandria database"}, "values": {"mean_charges_e": {"Pt": -0.76, "Al": 2.18, "Si": 1.6}, "mean_basin_volumes_Å3": {"Pt": 18.6, "Al": 5.2, "Si": 7.4}}, "ground_state": {"method": "r²SCAN", "program": "our DFT code", "energy_above_hull_meV_per_atom": 11, "magnetic_order": "none"}, "run_times": {"this_property": ["Our DFT code, r²SCAN single point with Bader charges (7 atoms, 810 k-points): 23 s on 4 vCPUs (AMD EPYC)."]}}